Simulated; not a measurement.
{"formula": "Gd3BiO3", "space_group": "C2/m", "property": "pair of antisites", "of": {"defect": "Bi and Gd on each other's sites", "charge": 0}, "method": {"name": "r²SCAN supercell, relaxed in a fixed cell", "program": "dft", "known_error": "It wasn't checked against measurement; in seven tests a larger cell changed it by up to 0.34 eV, and may change it by more where the two atoms aren't neighbours or leave their sites."}, "notes": ["Two nearby atoms of unlike elements, from among Bi and Gd, were exchanged in an antiferromagnetic supercell of 84 atoms that repeats every 11.9 Å, and all atoms were relaxed in the fixed cell.", "Only the neutral defect was calculated, though in a crystal with a gap a charged one may cost less.", "An element's sites are numbered in the order in which the structure lists them.", "The values leave out spin–orbit coupling.", "The remaining notes are on the crystal's structure and ground state.", "r²SCAN can choose the wrong magnetic order, or give one to a crystal that really has none."], "caution": "The crystal's structure or ground state is in some doubt; see the notes after the results.", "values": {"energy_to_exchange_two_nearby_atoms_eV": 5.2}, "structure": {"cell": {"a": 13.318, "b": 3.954, "c": 11.894, "beta": 118.65}, "sites": [["Gd", "4i", 0.1212, 0, 0.4404], ["Gd", "4i", 0.1292, 0, 0.9024], ["Gd", "4i", 0.3472, 0, 0.7953], ["Bi", "4i", 0.3797, 0, 0.3194], ["O", "4i", 0.0625, 0, 0.1957], ["O", "4i", 0.3105, 0, 0.5912], ["O", "4i", 0.3391, 0, 0.9874]], "relaxed_in": "r²SCAN", "starting_structure": "a calculated one from the Materials Project"}, "ground_state": {"method": "r²SCAN", "program": "dft", "energy_above_hull_meV_per_atom": 8, "magnetic_order": "antiferromagnetic"}, "notes_on_the_results": {"notes": ["The cheapest pair is Bi–Gd2 (3.25 Å), whose exchange takes 5.20 eV.", "The mean distance to the atoms that were nearest to each site goes from 3.37 to 3.46 Å with Gd on Bi's site (7 Gd and 1 Bi, which end at 2.97 to 3.60 Å) and from 2.33 to 3.16 Å with Bi on Gd2's site (4 O, which end at 2.74 to 3.55 Å). The distances that shorten by 0.4 Å or more, to under 3.6 Å, are 1 Gd–O from 3.71 to 2.33 Å, 2 Bi–Gd from 3.95 to 3.41 Å, 1 Gd–O from 3.71 to 2.59 Å, 1 Bi–O from 3.94 to 3.26 Å, 1 Bi–O from 3.75 to 3.33 Å, 4 O–O from 3.44 to 2.93 Å and 3 more, which may include new bonds. Besides, 1 Bi and 3 O move by 0.7 to 1.1 Å.", "The exchanged atoms' moments: Gd +7.7 μB, against −6.8 on its own site. Each is counted in a sphere whose size follows the atom's shortest bond, so part of a change can come from that. It has a net moment of 16.90 μB. This cell's electrons don't divide between the spins in whole numbers, as a lone defect's would, so its moment is unsure. The crystal's gap in r²SCAN is 0.58 eV, and the swap leaves 3.0 empty states in it, about 0.2 eV above the valence band (from −0.5 to 0.3 eV in this cell). Electrons or holes crowd the band of so small a cell, and an estimate of that, 0.07 eV, has been taken off the energy.", "A learned potential (PET-OMat) gave DFT its first guesses, and found no other low minimum by pushing the atoms around this pair, leaving aside any in which it goes back. Also relaxed: Bi–Gd1 (3.48 Å), 1.58 eV higher. Further pairs were relaxed only with that potential, which puts Bi–Gd1 (3.45 Å) and Bi–Gd3 (3.31 Å) higher, though it can misrank them.", "The remaining notes are on the crystal's structure and ground state.", "The ground state's band edges weren't searched for again with spin–orbit coupling, so its gap with that may be too wide.", "At its size, the gap in r²SCAN is typically 20 to 40% too narrow, by our tests, and can be under half the real one."]}, "run_times": {"this_property": ["The learned potential PET-OMat, relaxations of a supercell with an antisite pair (84 atoms, 4 defect positions): 81 s on 16 vCPUs (AMD EPYC).", "r²SCAN relaxation in a fixed cell, 4 runs (84 atoms, 8 k-points, spin-polarised): from 7.7 min (8 steps) to 25 min (17 steps) on 16 vCPUs, summing to 55 min.", "r²SCAN single point, 6 runs (spin-polarised): from 16 s (28 atoms, 24 k-points) to 9.9 min (84 atoms, 36 k-points) on 16 vCPUs (AMD EPYC), summing to 19 min.", "Together these used 20 vCPU-hours.", "Its runs, timed or not, include those on the perfect crystal."]}}